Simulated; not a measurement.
{"formula": "CdZn2Te3", "space_group": "Cc", "property": "phonon spectrum", "method": {"name": "harmonic phonons by finite displacements in r²SCAN+rVV10", "program": "The DFT code for the forces and phonopy 4.13 for the dynamical matrices, with our own scripts for the force constants, their interpolation and the sums", "known_error": "In our tests of r²SCAN on insulators without moments, the highest optical frequency at Γ, without any longitudinal shift, was typically 1.3% from the measured one (91 crystals) and the entropy at 298 K 1.2% (62), with nine in ten within about 6 and 4%, but one soft polar mode was 30% too low. Those tests had phonopy's usual interpolation, and not this one, which hasn't been tested against measurement. It's least sure for the softest sound waves, which it can make too stiff or too soft, and so for the displacements, above all in layers, chains or molecules."}, "notes": ["The force constants are from frozen waves at 6 distinct wavevectors, on a superlattice that is at least 15 Å across.", "The LO–TO splitting is from Born charges and ε∞ found by perturbation theory with r²SCAN.", "The optical frequencies at Γ are without the shift of the longitudinal modes.", "The sums over the modes are given whether or not the crystal survives to each temperature, and leave out anharmonicity and thermal expansion.", "An instability between the calculated wavevectors could be missed, as could a weak one to a uniform strain.", "The Debye temperature is that of a Debye spectrum with the same mean frequency, and can lie far from the usual one, which rests on the sound waves.", "Wavevectors q are in the reciprocal axes of the conventional cell. After ≡ comes the shortest equivalent one.", "The values leave out spin–orbit coupling.", "The remaining notes are on the crystal's structure and ground state.", "The gap in r²SCAN+rVV10 is typically 20 to 30% too narrow, by our tests.", "With spin–orbit coupling a gap in r²SCAN+rVV10 is usually too narrow, so it needn't be nearer the real one than the gap without."], "structure": {"cell": {"a": 7.614, "b": 13.23, "c": 7.596, "beta": 109.18}, "sites": [["Cd", "4a", 0, 0.086, 0], ["Zn", "4a", 0.0006, 0.4169, 0.0019], ["Zn", "4a", 0.0008, 0.2542, 0.5026], ["Te", "4a", 0.1092, 0.4183, 0.3699], ["Te", "4a", 0.133, 0.2598, 0.8716], ["Te", "4a", 0.1357, 0.0927, 0.3904]], "relaxed_in": "r²SCAN+rVV10", "starting_structure": "a calculated one from the Alexandria database"}, "values": {"has_imaginary_modes": false, "highest_frequency_cm-1": 200, "optical_frequencies_at_gamma_cm-1": [35, 35, 44, 47, 53, 55, 64, 66, 70, 72, 120, 122, 126, 127, 128, 144, 145, 149, 149, 152, 154, 166, 169, 171, 171, 174, 174, 174, 177, 178, 180, 184, 185], "highest_longitudinal_frequency_at_gamma_cm-1": 200, "frequencies_at_zone_boundary_cm-1": {"q = (0, 0, 1/2)": [30, 30, 31, 31, 45, 45, 54, 54, 66, 66, 69, 69, 85, 85, 120, 120, 129, 129, 144, 144, 148, 148, 156, 156, 168, 168, 172, 172, 174, 174, 179, 179, 183, 183, 189, 189], "q = (1, 0, 0) ≡ (0, 1, 0)": [32, 32, 35, 37, 42, 45, 48, 50, 54, 57, 68, 69, 81, 83, 120, 124, 129, 140, 147, 147, 151, 151, 152, 153, 167, 170, 172, 172, 174, 175, 176, 178, 181, 182, 189, 191], "q = (1/2, 1/2, 1/2)": [34, 35, 37, 43, 44, 44, 48, 52, 53, 54, 60, 62, 93, 94, 110, 111, 129, 140, 149, 149, 152, 152, 154, 154, 170, 171, 171, 173, 174, 175, 177, 179, 179, 183, 188, 190], "q = (1/2, 1/2, 0)": [34, 38, 41, 43, 47, 48, 51, 57, 58, 63, 66, 69, 85, 87, 116, 119, 119, 122, 145, 147, 151, 151, 156, 157, 167, 170, 171, 172, 176, 178, 178, 179, 180, 181, 188, 190], "q = (1, 0, 1/2) ≡ (0, 1, 1/2)": [39, 39, 44, 44, 49, 49, 54, 54, 56, 56, 64, 64, 101, 101, 104, 104, 119, 119, 147, 147, 152, 152, 157, 157, 170, 170, 172, 172, 177, 177, 180, 180, 182, 182, 186, 186]}, "dispersion_cm-1": {"(ζ, 0, 0)": {"ζ = 0": [0, 0, 0, 35, 35, 44, 47, 53, 55, 64, 66, 70, 72, 121, 122, 126, 127, 128, 144, 145, 149, 151, 152, 154, 166, 169, 171, 171, 174, 174, 177, 178, 179, 183, 185, 198], "ζ = 1/2*": [30, 32, 42, 45, 45, 49, 53, 54, 55, 64, 68, 70, 83, 101, 103, 118, 124, 124, 144, 146, 151, 152, 156, 157, 168, 168, 172, 174, 176, 177, 178, 179, 182, 183, 183, 189], "ζ = 1": [32, 32, 35, 37, 42, 45, 48, 50, 54, 57, 68, 69, 81, 83, 120, 124, 129, 140, 147, 147, 151, 151, 152, 153, 167, 170, 172, 172, 174, 175, 176, 178, 181, 182, 189, 191]}, "(0, ζ, 0)": {"ζ = 0": [0, 0, 0, 35, 35, 44, 47, 53, 55, 64, 66, 70, 72, 120, 122, 126, 127, 127, 144, 147, 149, 150, 152, 155, 167, 169, 171, 172, 174, 174, 175, 177, 180, 184, 184, 199], "ζ = 1/2*": [19, 29, 39, 41, 43, 45, 48, 49, 52, 58, 61, 64, 69, 108, 122, 123, 129, 135, 144, 148, 149, 152, 154, 154, 168, 169, 171, 172, 173, 174, 176, 179, 179, 182, 185, 196], "ζ = 1": [32, 32, 35, 37, 42, 45, 48, 50, 54, 57, 68, 69, 81, 83, 120, 124, 129, 140, 147, 147, 151, 151, 152, 153, 167, 170, 172, 172, 174, 175, 176, 178, 181, 182, 189, 191]}, "(0, 0, ζ)": {"ζ = 0": [0, 0, 0, 35, 35, 44, 47, 53, 55, 64, 66, 70, 72, 120, 122, 126, 127, 127, 145, 145, 149, 149, 154, 155, 166, 169, 171, 171, 174, 174, 176, 178, 179, 183, 185, 198], "ζ = 1/4*": [18, 18, 35, 35, 42, 46, 50, 53, 55, 66, 66, 68, 69, 114, 121, 121, 127, 127, 144, 144, 148, 148, 155, 156, 166, 169, 172, 173, 174, 175, 178, 178, 179, 183, 184, 195], "ζ = 1/2": [30, 30, 31, 31, 45, 45, 54, 54, 66, 66, 69, 69, 85, 85, 120, 120, 129, 129, 144, 144, 148, 148, 156, 156, 168, 168, 172, 172, 174, 174, 179, 179, 183, 183, 189, 189]}}, "density_of_states": {"bin_width_cm-1": 10, "percent_of_modes": [0, 0, 1, 6, 10, 9, 7, 1, 1, 1, 2, 4, 5, 1, 6, 11, 4, 19, 9, 2]}, "mean_frequency_cm-1": 119, "mean_frequency_by_element_cm-1": {"Cd": 98, "Zn": 137, "Te": 114}, "debye_temperature_of_the_mean_frequency_K": 228, "widest_gap_cm-1": 8, "branch_groups": [{"branches": 24, "range_cm-1": [0, 158], "kinetic_energy_percent": {"Te": 56, "Cd": 25, "Zn": 19}}, {"branches": 12, "range_cm-1": [166, 200], "kinetic_energy_percent": {"Zn": 61, "Te": 38}}], "zero_point_energy_meV_per_atom": 22.1, "vibrational_free_energy_meV_per_atom": {"50 K": 21, "100 K": 14, "200 K": -14, "298 K": -53, "600 K": -217, "1000 K": -495}, "vibrational_entropy_J_per_K_mol_atoms": {"50 K": 7.9, "100 K": 18.6, "200 K": 33.5, "298 K": 42.9, "600 K": 60.1, "1000 K": 72.8}, "isochoric_heat_capacity_J_per_K_mol_atoms": {"50 K": 11.3, "100 K": 19.1, "200 K": 23.2, "298 K": 24.1, "600 K": 24.7, "1000 K": 24.9}, "isochoric_specific_heat_at_298_K_J_per_g_K": 0.231, "mean_on_site_force_constant_N_per_m": {"Cd": 82, "Zn": 84, "Te": 119}, "rms_displacement_along_one_axis_at_298_K_Å": {"Cd": 0.139, "Zn": 0.129, "Te": 0.113}, "rms_displacement_along_one_axis_at_0_K_Å": {"Cd": 0.047, "Zn": 0.051, "Te": 0.04}, "rms_displacement_by_axis_at_298_K_Å": {"Cd": {"a": 0.138, "b": 0.138, "c": 0.142}, "Zn": {"a": 0.129, "b": 0.128, "c": 0.128}, "Te": {"a": 0.113, "b": 0.112, "c": 0.113}}}, "ground_state": {"method": "r²SCAN+rVV10", "program": "dft", "energy_above_hull_meV_per_atom": 5, "magnetic_order": "none"}, "notes_on_the_results": {"notes": ["For the interpolation, each force constant, apart from the dipoles' part, which is summed by Ewald's method, is shared among its pair's periodic images, with weights that fall as the seventh power of their distance, and the shares are then adjusted to meet Born and Huang's conditions of rotational invariance and zero stress. That leaves the modes at the superlattice's own wavevectors as they were calculated.", "The zone's boundary is listed only where a wave doubles the cell. The softest mode there has 56% of its kinetic energy on Te, 26% on Cd and 18% on Zn. Cd moves furthest.", "The dispersion's lines are in the reciprocal axes of the conventional cell, and run from Γ up to the wave that doubles the primitive cell. A point with * is interpolated, which is least sure for the lowest branches, and can make a real mode imaginary, or an imaginary one real. At ζ = 0 the longitudinal modes have their shift for that direction."]}, "run_times": {"this_property": ["r²SCAN+rVV10 single point (12 atoms, 4×4×4 k-mesh): 44 s on 4 vCPUs (AMD EPYC).", "r²SCAN+rVV10 single point, 162 runs: from 13 s (12 atoms, 4×4×4 k-mesh) to 58 s (24 atoms, 32 k-points) on 16 vCPUs (AMD EPYC), summing to 79 min.", "r²SCAN DFPT permittivity and Born charges with their ground state (12 atoms, 36 k-points, 135-point k-mesh for the density and further k-points of its own for the field's response): 4.3 min on 16 vCPUs (AMD EPYC).", "phonopy, phonon spectrum and thermal properties from given force constants (12 atoms): 4 s on 4 vCPUs (AMD EPYC).", "phonopy, phonon spectrum and thermal properties from given force constants (12 atoms): 24 s on 1 vCPU (Intel Xeon).", "phonopy, phonon density of states from given force constants (12 atoms): 9 s on 1 vCPU (Intel Xeon).", "phonopy, phonon dispersion from given force constants (12 atoms): 1 s on 1 vCPU (Intel Xeon).", "Together these used 22 vCPU-hours."]}}